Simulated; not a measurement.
{"formula": "Nd2US5", "space_group": "Pnma", "property": "magnetic ground state among collinear orders", "method": {"name": "r²SCAN", "program": "our DFT code", "known_error": "On compounds of Ce, Yb and the actinides in our tests, it told rightly whether a magnet has a net moment or is an antiferromagnet in 29 of 41, and gave moments to 30 of 43 that have no magnetic order."}, "notes": ["The moments are spins alone, and a site's is that within a sphere whose radius is about 0.4 of its atom's shortest bond.", "A label such as S4 counts that element's sites, in the structure's order.", "The values with spin–orbit coupling rest on a further run, with no atom moved and the spins started along c. All the others leave it out. That run, and the one without it on the same k-points, are VASP's in r²SCAN, since our DFT code can't add it with our PAW files that hold 4f electrons in the core. VASP's hold them there too.", "Nd is calculated as trivalent, with its 4f electrons held in the core, so their moment and levels are left out. Its PAW file is pslibrary's, regenerated with an added f projector that was set by agreement with VASP.", "A partly filled 5f shell has several states in r²SCAN, and a calculation can end in one that is up to 0.1 eV per atom above the lowest, with another gap and another ranking of the magnetic orders.", "The moments on uranium are the spins alone, without the orbital moment, which opposes the spin and is usually as large or larger. The real moments on uranium, and their order, may be quite different, or they may vanish.", "r²SCAN puts the filled 5f levels of uranium too high and the empty ones too low, so the real gap may be much wider than r²SCAN's.", "The ground state's band edges weren't searched for again with spin–orbit coupling, so its gap with that may be too wide. The ground state's two gaps alone don't show whether spin–orbit coupling has inverted the bands.", "With spin–orbit coupling a gap in r²SCAN is usually too narrow, unless the bands are inverted, so it needn't be nearer the real one than the gap without.", "The ground state's values with spin–orbit coupling are our DFT code's without it, plus the changes that VASP finds in r²SCAN, since our DFT code can't add it with our PAW files that hold 4f electrons in the core."], "caution": "Some of these results are doubtful; see the notes after them.", "values": {"magnetic_order_without_4f_moments": "ferromagnetic", "kind_of_order_is_decided_in_this_method": false, "net_moment_without_4f_moments_μB_per_formula_unit": 2.0, "magnetisation_without_4f_moments_T": 0.13, "site_moments_without_4f_moments_μB": {"U": 1.86, "S4": -0.04}, "with_spin_orbit": {"sizes_of_spin_moments_without_4f_moments_μB": {"U": 1.77}, "net_spin_moment_without_4f_moments_μB_per_formula_unit": 1.88}, "without_it_on_the_same_k_points": {"sizes_of_spin_moments_without_4f_moments_μB": {"U": 1.86}, "net_spin_moment_without_4f_moments_μB_per_formula_unit": 2.0}, "list_of_orders": [{"order": "spins opposed in none of the U–U pairs at 4.23 Å and all at 6.53 Å", "energy_meV_per_magnetic_atom": -0.3}, {"order": "spins opposed in none of the U–U pairs at 4.23 Å and half at 6.53 Å", "energy_meV_per_magnetic_atom": 0.0}, {"order": "parallel spins", "energy_meV_per_magnetic_atom": 0}, {"order": "spins opposed in half of the U–U pairs at 4.23 Å and none at 6.53 Å", "energy_meV_per_magnetic_atom": 6.3}, {"order": "spins opposed in all of the U–U pairs at 4.23 Å and none at 6.53 Å", "energy_meV_per_magnetic_atom": 10.2}]}, "structure": {"cell": {"a": 11.917, "b": 8.148, "c": 7.543}, "sites": [["Nd", "8d", 0.177, 0, 0.0215], ["U", "4c", 0.0102, 0.25, 0.5726], ["S", "4c", 0.0009, 0.25, 0.9561], ["S", "4c", 0.1856, 0.25, 0.3297], ["S", "4c", 0.2861, 0.25, 0.8026], ["S", "8d", 0.0959, 0.5411, 0.661]], "relaxed_in": "r²SCAN", "starting_structure": "a calculated one from the Materials Project"}, "ground_state": {"method": "r²SCAN", "program": "our DFT code", "energy_above_hull_meV_per_atom": 0}, "notes_on_the_results": {"notes": ["By their coarse meshes of k-points, the list's energies can be several meV off.", "The magnetic order is undecided, since the lowest states are too close to rank with confidence. One of them has opposed spins and no net moment, and the values are for another.", "No state is clearly lower than this one, of those found from ten collinear starts. The list's distances and energies, per U, are from rougher runs with fewer k-points, on the structure relaxed from parallel spins. With the full k-points, and relaxed only where that promised a gain, the best other state lies 0.1 meV per U lower. That is so slight that parallel spins are shown by convention. The gap depends on the order: in r²SCAN and on the same k-points, another state, with opposed spins and no net moment, has a gap that is 0.10 eV wider. The list leaves out further states, from +6.4 up."]}}